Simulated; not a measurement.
{"material": "β-Ga₂O₃/β-Al₁.₂₅Ga₀.₇₅O₃ on β-Al₀.₂₅Ga₁.₇₅O₃(010)", "family": "junctions of β-Ga₂O₃'s alloys", "design": {"substrate": "beta-Al0.25Ga1.75O3", "face": "010", "first": "beta-Ga2O3", "second": "beta-Al1.25Ga0.75O3"}, "junction": "β-Ga₂O₃/β-Al₁.₂₅Ga₀.₇₅O₃ on β-Al₀.₂₅Ga₁.₇₅O₃(010)", "structure": "β-gallia", "substrate": "β-Al₀.₂₅Ga₁.₇₅O₃", "face": "(010)", "method": {"program": "dft", "version": "0.2.0 for most permittivities and relaxations of superlattices", "settings": "PAW at 520 eV. Each layer is relaxed in r²SCAN as a strained bulk crystal. Its band edges are those of a dielectric-dependent hybrid, which is PBE0 with its share of exact exchange set once to the inverse of the layer's electronic permittivity in r²SCAN. r²SCAN adds the shifts from a finer k-mesh and from spin–orbit coupling. The potentials at the atoms of an r²SCAN superlattice line up the two layers, whose middles are held while the interfaces relax, and the barriers are the mean of its two interfaces'."}, "check_against_measurements": {"summary": "The barrier for electrons was compared with 10 measured junctions of β-(Al,Ga)₂O₃ on β-Ga₂O₃ (Bhuiyan et al., 2020, 2021 and 2023; Wakabayashi et al., 2018), each a valence offset from photoemission plus measured gaps, with up to 52% Al, which was rounded to eighths. Its mean error was 0.07 eV in a value and 0.12 eV in a change between two junctions, but nine of the ten come from one laboratory and are uncertain by 0.15 to 0.2 eV, and four are on (100), which isn't offered here since its calculated value depends by up to 0.2 eV on where the alloy's cell is cut. The barrier for holes, on which the type of alignment rests, failed its check, and the face's effect, alloys with In or more Al, other substrates and the gaps are unchecked.", "properties": {"barrier for electrons": {"bar": "met", "least_change_taken_as_resolved": "0.2 eV"}}, "failed": {"barrier for holes": "an error in a change of 0.133 eV, against a bar of 0.06 and 0.125 for predicting no change"}}, "warnings": "An alloy is one small ordered cell, the interfaces are undoped, and the atoms don't vibrate. Whether a layer could be grown, or would relax its strain, separate or take another structure, is untested.", "definitions": "The barrier for electrons is the second layer's conduction edge less the first's, and that for holes is the first's valence edge less the second's. Of the four methods, the last is the result, and the only one that the check against measurements speaks of. The substrate only sets the lattice in the plane. Strain is positive under tension, against a lattice that in an alloy is interpolated linearly between calculated ones.", "barriers_from_the_first_layer_into_the_second_eV": {"r²SCAN": {"electrons": 1.195, "holes": -0.291}, "HSE06": {"electrons": 1.136, "holes": -0.245}, "dielectric-dependent hybrid": {"electrons": 1.297, "holes": 0.044}, "that hybrid with spin–orbit coupling": {"electrons": 1.297, "holes": 0.044}}, "calculated_alignment": "between straddling and staggered, as one barrier is under 0.1 eV", "layers": [{"material": "β-Ga₂O₃", "is_an_ordered_model_of_an_alloy": false, "strains_along_the_cell_vectors_in_the_plane_percent": [-0.41, -0.46], "principal_strains_in_the_plane_percent": [-0.48, -0.41], "strain_along_the_growth_percent": 0.27, "mean_bonds_A": {"Ga–O": 1.994, "Ga–O in tetrahedra": 1.841}, "electronic_permittivity_r2scan": 3.76, "share_of_exact_exchange": 0.266, "orbitals_of_the_edges_r2scan": {"valence": {"O 2p": 0.986, "Ga 4p": 0.005, "Ga 3d": 0.007}, "conduction": {"O 2s": 0.32, "O 2p": 0.01, "Ga 4s": 0.66, "Ga 4p": 0.01}}, "gap_eV": {"r²SCAN": 3.076, "HSE06": 4.225, "dielectric-dependent hybrid": 5.106, "that hybrid with spin–orbit coupling": 5.107}, "structure_before_relaxing_A": {"symbols": ["O", "O", "O", "O", "O", "O", "O", "O", "O", "O", "O", "O", "Ga", "Ga", "Ga", "Ga", "Ga", "Ga", "Ga", "Ga"], "cell": [[5.785, 0.0, 0.0], [-2.9179, 11.843862, 0.0], [0.0, 0.0, 3.047079]], "positions": [[0.154896, 1.954237, 0.0], [2.752158, 2.048988, 0.0], [0.039466, 5.874555, 0.0], [2.827633, 5.969306, 0.0], [0.114941, 9.794874, 0.0], [2.712203, 9.889625, 0.0], [4.286583, 0.047375, 1.523539], [1.573892, 3.872943, 1.523539], [4.171153, 3.967694, 1.523539], [-1.304054, 7.876168, 1.523539], [1.293208, 7.970919, 1.523539], [-1.419484, 11.796486, 1.523539], [2.976424, 4.026913, 0.0], [-0.109324, 7.816949, 0.0], [1.349626, 1.895018, 1.523539], [1.517474, 9.948844, 1.523539], [4.336464, 1.065948, 0.0], [-1.469364, 10.777914, 0.0], [-0.010414, 4.855983, 1.523539], [2.877514, 6.987878, 1.523539]]}, "structure_after_relaxing_A": {"symbols": ["O", "O", "O", "O", "O", "O", "O", "O", "O", "O", "O", "O", "Ga", "Ga", "Ga", "Ga", "Ga", "Ga", "Ga", "Ga"], "cell": [[5.785, 0.0, 0.0], [-2.9179, 11.843862, 0.0], [0.0, 0.0, 3.047164]], "positions": [[0.150551, 1.952329, -0.0], [2.751075, 2.05019, -0.0], [0.031508, 5.878118, -0.0], [2.835592, 5.965744, -0.0], [0.116024, 9.793672, -0.0], [2.716549, 9.891533, -0.0], [4.294542, 0.043813, 1.523582], [1.574974, 3.871741, 1.523582], [4.175499, 3.969602, 1.523582], [-1.3084, 7.87426, 1.523582], [1.292125, 7.972121, 1.523582], [-1.427442, 11.800049, 1.523582], [2.973762, 4.039016, -0.0], [-0.106662, 7.804845, 0.0], [1.352288, 1.882915, 1.523582], [1.514812, 9.960947, 1.523582], [4.333182, 1.069778, -0.0], [-1.466082, 10.774084, 0.0], [-0.007132, 4.852153, 1.523582], [2.874232, 6.991709, 1.523582]]}}, {"material": "β-Al₁.₂₅Ga₀.₇₅O₃", "is_an_ordered_model_of_an_alloy": true, "strains_along_the_cell_vectors_in_the_plane_percent": [1.67, 1.86], "principal_strains_in_the_plane_percent": [1.64, 1.94], "strain_along_the_growth_percent": -1.38, "mean_bonds_A": {"Al–O": 1.942, "Al–O in tetrahedra": 1.794, "Ga–O in tetrahedra": 1.849}, "electronic_permittivity_r2scan": 3.27, "share_of_exact_exchange": 0.306, "orbitals_of_the_edges_r2scan": {"valence": {"O 2p": 0.98, "Al 3p": 0.006, "Ga 4p": 0.006}, "conduction": {"O 2s": 0.297, "O 2p": 0.069, "Al 3s": 0.231, "Al 3p": 0.006, "Ga 4s": 0.377, "Ga 4p": 0.019}}, "gap_eV": {"r²SCAN": 3.981, "HSE06": 5.116, "dielectric-dependent hybrid": 6.448, "that hybrid with spin–orbit coupling": 6.448}, "structure_before_relaxing_A": {"symbols": ["O", "O", "O", "O", "O", "O", "O", "O", "O", "O", "O", "O", "Al", "Al", "Al", "Al", "Al", "Ga", "Ga", "Ga"], "cell": [[5.785, 0.0, 0.0], [-2.9179, 11.843862, 0.0], [0.0, 0.0, 2.926644]], "positions": [[0.154896, 1.954237, 0.0], [2.752158, 2.048988, 0.0], [0.039466, 5.874555, 0.0], [2.827633, 5.969306, 0.0], [0.114941, 9.794874, 0.0], [2.712203, 9.889625, 0.0], [4.286583, 0.047375, 1.463322], [1.573892, 3.872943, 1.463322], [4.171153, 3.967694, 1.463322], [-1.304054, 7.876168, 1.463322], [1.293208, 7.970919, 1.463322], [-1.419484, 11.796486, 1.463322], [2.976424, 4.026913, 0.0], [-0.109324, 7.816949, 0.0], [1.349626, 1.895018, 1.463322], [1.517474, 9.948844, 1.463322], [4.336464, 1.065948, 0.0], [-1.469364, 10.777914, 0.0], [-0.010414, 4.855983, 1.463322], [2.877514, 6.987878, 1.463322]]}, "structure_after_relaxing_A": {"symbols": ["O", "O", "O", "O", "O", "O", "O", "O", "O", "O", "O", "O", "Al", "Al", "Al", "Al", "Al", "Ga", "Ga", "Ga"], "cell": [[5.785, 0.0, 0.0], [-2.9179, 11.843862, 0.0], [0.0, 0.0, 2.917321]], "positions": [[0.160768, 1.87484, 0.0], [2.783615, 2.045661, 0.0], [0.048832, 5.939894, -0.0], [2.823678, 5.892311, 0.0], [0.127642, 9.784902, 0.0], [2.651423, 9.945365, -0.0], [4.286815, 0.067855, 1.45866], [1.577637, 3.812955, 1.45866], [4.13276, 3.981685, 1.45866], [-1.259807, 7.865062, 1.45866], [1.288203, 8.013937, 1.45866], [-1.404596, 11.851659, 1.45866], [2.948819, 4.004038, 0.0], [-0.064225, 7.817815, -0.0], [1.368285, 1.86803, 1.45866], [1.472939, 10.001293, 1.45866], [4.342061, 1.076042, -0.0], [-1.485521, 10.759652, 0.0], [-0.016827, 4.832728, 1.45866], [2.888495, 7.002894, 1.45866]]}}], "superlattice": {"thicknesses_A": {"β-Al₁.₂₅Ga₀.₇₅O₃": 10.2, "β-Ga₂O₃": 10.7}, "atoms_held": [2, 5, 9, 12, 16, 19, 22, 25, 29, 32, 36, 39, 44, 47, 50, 53, 58, 61, 64, 67, 71, 74, 78, 81, 85, 88, 93, 96, 100, 103, 107, 110, 113, 116, 121, 124, 127, 130, 135, 138], "structure_before_relaxing_A": {"symbols": ["O", "O", "O", "O", "O", "O", "O", "O", "O", "O", "O", "O", "O", "O", "O", "O", "O", "O", "O", "O", "O", "O", "O", "O", "O", "O", "O", "O", "O", "O", "O", "O", "O", "O", "O", "O", "O", "O", "O", "O", "O", "O", "Al", "Al", "Al", "Al", "Al", "Al", "Al", "Al", "Al", "Al", "Al", "Al", "Al", "Al", "Al", "Al", "Al", "Al", "Ga", "Ga", "Ga", "Ga", "Ga", "Ga", "Ga", "Ga", "Ga", "Ga", "O", "O", "O", "O", "O", "O", "O", "O", "O", "O", "O", "O", "O", "O", "O", "O", "O", "O", "O", "O", "O", "O", "O", "O", "O", "O", "O", "O", "O", "O", "O", "O", "O", "O", "O", "O", "O", "O", "O", "O", "O", "O", "Ga", "Ga", "Ga", "Ga", "Ga", "Ga", "Ga", "Ga", "Ga", "Ga", "Ga", "Ga", "Ga", "Ga", "Ga", "Ga", "Ga", "Ga", "Ga", "Ga", "Ga", "Ga", "Ga", "Ga", "Ga", "Ga", "Ga", "Ga"], "cell": [[5.785, 0.0, 0.0], [-2.9179, 11.843862, 0.0], [0.0, 0.0, 20.875698]], "positions": [[0.160768, 1.87484, 0.0], [0.160768, 1.87484, 2.917321], [0.160768, 1.87484, 5.834642], [0.160768, 1.87484, 8.751963], [2.783615, 2.045661, 2.917321], [2.783615, 2.045661, 5.834642], [2.783615, 2.045661, 8.751963], [0.048832, 5.939894, 0.0], [0.048832, 5.939894, 2.917321], [0.048832, 5.939894, 5.834642], [0.048832, 5.939894, 8.751963], [2.823678, 5.892311, 2.917321], [2.823678, 5.892311, 5.834642], [2.823678, 5.892311, 8.751963], [0.127642, 9.784902, 0.0], [0.127642, 9.784902, 2.917321], [0.127642, 9.784902, 5.834642], [0.127642, 9.784902, 8.751963], [2.651423, 9.945365, 2.917321], [2.651423, 9.945365, 5.834642], [2.651423, 9.945365, 8.751963], [4.286815, 0.067855, 1.45866], [4.286815, 0.067855, 4.375981], [4.286815, 0.067855, 7.293302], [1.577637, 3.812955, 1.45866], [1.577637, 3.812955, 4.375981], [1.577637, 3.812955, 7.293302], [1.577637, 3.812955, 10.210623], [4.13276, 3.981685, 1.45866], [4.13276, 3.981685, 4.375981], [4.13276, 3.981685, 7.293302], [-1.259807, 7.865062, 1.45866], [-1.259807, 7.865062, 4.375981], [-1.259807, 7.865062, 7.293302], [-1.259807, 7.865062, 10.210623], [1.288203, 8.013937, 1.45866], [1.288203, 8.013937, 4.375981], [1.288203, 8.013937, 7.293302], [1.513304, 0.007797, 1.45866], [1.513304, 0.007797, 4.375981], [1.513304, 0.007797, 7.293302], [1.513304, 0.007797, 10.210623], [2.948819, 4.004038, 0.0], [2.948819, 4.004038, 2.917321], [2.948819, 4.004038, 5.834642], [2.948819, 4.004038, 8.751963], [-0.064225, 7.817815, 2.917321], [-0.064225, 7.817815, 5.834642], [-0.064225, 7.817815, 8.751963], [1.368285, 1.86803, 1.45866], [1.368285, 1.86803, 4.375981], [1.368285, 1.86803, 7.293302], [1.472939, 10.001293, 1.45866], [1.472939, 10.001293, 4.375981], [1.472939, 10.001293, 7.293302], [1.472939, 10.001293, 10.210623], [4.342061, 1.076042, 0.0], [4.342061, 1.076042, 2.917321], [4.342061, 1.076042, 5.834642], [4.342061, 1.076042, 8.751963], [-1.485521, 10.759652, 2.917321], [-1.485521, 10.759652, 5.834642], [-1.485521, 10.759652, 8.751963], [-0.016827, 4.832728, 1.45866], [-0.016827, 4.832728, 4.375981], [-0.016827, 4.832728, 7.293302], [2.888495, 7.002894, 1.45866], [2.888495, 7.002894, 4.375981], [2.888495, 7.002894, 7.293302], [2.888495, 7.002894, 10.210623], [0.150551, 1.952329, 11.734205], [0.150551, 1.952329, 14.781369], [0.150551, 1.952329, 17.828534], [2.751075, 2.05019, 11.734205], [2.751075, 2.05019, 14.781369], [2.751075, 2.05019, 17.828534], [2.751075, 2.05019, 0.0], [0.031508, 5.878118, 11.734205], [0.031508, 5.878118, 14.781369], [0.031508, 5.878118, 17.828534], [2.835592, 5.965744, 11.734205], [2.835592, 5.965744, 14.781369], [2.835592, 5.965744, 17.828534], [2.835592, 5.965744, 0.0], [0.116024, 9.793672, 11.734205], [0.116024, 9.793672, 14.781369], [0.116024, 9.793672, 17.828534], [2.716549, 9.891533, 11.734205], [2.716549, 9.891533, 14.781369], [2.716549, 9.891533, 17.828534], [2.716549, 9.891533, 0.0], [4.294542, 0.043813, 10.210623], [4.294542, 0.043813, 13.257788], [4.294542, 0.043813, 16.304951], [4.294542, 0.043813, 19.352115], [1.574974, 3.871741, 13.257788], [1.574974, 3.871741, 16.304951], [1.574974, 3.871741, 19.352115], [4.175499, 3.969602, 10.210623], [4.175499, 3.969602, 13.257788], [4.175499, 3.969602, 16.304951], [4.175499, 3.969602, 19.352115], [-1.3084, 7.87426, 13.257788], [-1.3084, 7.87426, 16.304951], [-1.3084, 7.87426, 19.352115], [1.292125, 7.972121, 10.210623], [1.292125, 7.972121, 13.257788], [1.292125, 7.972121, 16.304951], [1.292125, 7.972121, 19.352115], [-1.427442, 11.800049, 13.257788], [-1.427442, 11.800049, 16.304951], [-1.427442, 11.800049, 19.352115], [2.973762, 4.039016, 11.734205], [2.973762, 4.039016, 14.781369], [2.973762, 4.039016, 17.828534], [-0.106662, 7.804845, 11.734205], [-0.106662, 7.804845, 14.781369], [-0.106662, 7.804845, 17.828534], [-0.106662, 7.804845, 0.0], [1.352288, 1.882915, 10.210623], [1.352288, 1.882915, 13.257788], [1.352288, 1.882915, 16.304951], [1.352288, 1.882915, 19.352115], [1.514812, 9.960947, 13.257788], [1.514812, 9.960947, 16.304951], [1.514812, 9.960947, 19.352115], [4.333182, 1.069778, 11.734205], [4.333182, 1.069778, 14.781369], [4.333182, 1.069778, 17.828534], [-1.466082, 10.774084, 11.734205], [-1.466082, 10.774084, 14.781369], [-1.466082, 10.774084, 17.828534], [-1.466082, 10.774084, 0.0], [-0.007132, 4.852153, 10.210623], [-0.007132, 4.852153, 13.257788], [-0.007132, 4.852153, 16.304951], [-0.007132, 4.852153, 19.352115], [2.874232, 6.991709, 13.257788], [2.874232, 6.991709, 16.304951], [2.874232, 6.991709, 19.352115]]}, "structure_after_relaxing_A": {"symbols": ["O", "O", "O", "O", "O", "O", "O", "O", "O", "O", "O", "O", "O", "O", "O", "O", "O", "O", "O", "O", "O", "O", "O", "O", "O", "O", "O", "O", "O", "O", "O", "O", "O", "O", "O", "O", "O", "O", "O", "O", "O", "O", "Al", "Al", "Al", "Al", "Al", "Al", "Al", "Al", "Al", "Al", "Al", "Al", "Al", "Al", "Al", "Al", "Al", "Al", "Ga", "Ga", "Ga", "Ga", "Ga", "Ga", "Ga", "Ga", "Ga", "Ga", "O", "O", "O", "O", "O", "O", "O", "O", "O", "O", "O", "O", "O", "O", "O", "O", "O", "O", "O", "O", "O", "O", "O", "O", "O", "O", "O", "O", "O", "O", "O", "O", "O", "O", "O", "O", "O", "O", "O", "O", "O", "O", "Ga", "Ga", "Ga", "Ga", "Ga", "Ga", "Ga", "Ga", "Ga", "Ga", "Ga", "Ga", "Ga", "Ga", "Ga", "Ga", "Ga", "Ga", "Ga", "Ga", "Ga", "Ga", "Ga", "Ga", "Ga", "Ga", "Ga", "Ga"], "cell": [[5.785, 0.0, 0.0], [-2.9179, 11.843862, 0.0], [0.0, 0.0, 20.875698]], "positions": [[0.140762, 1.885238, 0.025696], [0.163235, 1.87464, 2.916592], [0.160768, 1.87484, 5.834642], [0.128434, 1.87547, 8.704893], [2.785779, 2.044788, 2.915331], [2.783615, 2.045661, 5.834642], [2.800999, 2.051876, 8.720025], [0.039551, 5.881715, -0.043495], [0.046423, 5.928822, 2.905009], [0.048832, 5.939894, 5.834642], [0.05053, 5.948043, 8.767192], [2.815716, 5.88449, 2.917353], [2.823678, 5.892311, 5.834642], [2.826471, 5.898936, 8.768648], [0.126598, 9.812935, 0.017905], [0.127183, 9.789618, 2.918965], [0.127642, 9.784902, 5.834642], [0.12561, 9.776082, 8.75249], [2.652918, 9.960718, 2.922365], [2.651423, 9.945365, 5.834642], [2.648696, 9.933623, 8.75188], [4.288819, 0.068367, 1.452733], [4.286815, 0.067855, 4.375981], [4.279612, 0.055494, 7.282793], [1.578617, 3.812346, 1.45196], [1.577637, 3.812955, 4.375981], [1.577963, 3.816793, 7.290598], [1.581468, 3.863726, 10.18434], [4.120822, 3.988045, 1.447738], [4.13276, 3.981685, 4.375981], [4.132511, 3.997413, 7.29095], [-1.293685, 7.860098, 1.505152], [-1.259807, 7.865062, 4.375981], [-1.259578, 7.861458, 7.290117], [-1.281797, 7.869857, 10.183832], [1.301177, 8.016178, 1.495503], [1.288203, 8.013937, 4.375981], [1.288014, 8.009662, 7.289984], [1.516749, 0.016541, 1.436236], [1.513304, 0.007797, 4.375981], [1.511023, -0.001075, 7.308542], [1.499573, -0.042544, 10.26115], [2.947933, 4.008217, -0.021007], [2.947712, 4.004705, 2.915608], [2.948819, 4.004038, 5.834642], [2.951247, 4.014284, 8.747368], [-0.063173, 7.812817, 2.926388], [-0.064225, 7.817815, 5.834642], [-0.063952, 7.820575, 8.74566], [1.37608, 1.873706, 1.462073], [1.368285, 1.86803, 4.375981], [1.372222, 1.864823, 7.281755], [1.477328, 10.001661, 1.466158], [1.472939, 10.001293, 4.375981], [1.472612, 9.996135, 7.291955], [1.477215, 9.97672, 10.220488], [4.334795, 1.083224, -0.001187], [4.345414, 1.072639, 2.915729], [4.342061, 1.076042, 5.834642], [4.328596, 1.059359, 8.738728], [-1.482253, 10.768385, 2.904195], [-1.485521, 10.759652, 5.834642], [-1.488748, 10.742663, 8.770029], [-0.021213, 4.814932, 1.445868], [-0.016827, 4.832728, 4.375981], [-0.013738, 4.840082, 7.302455], [2.871395, 6.982047, 1.448259], [2.888495, 7.002894, 4.375981], [2.889681, 6.999949, 7.298972], [2.87796, 7.00858, 10.231327], [0.135157, 1.951883, 11.739983], [0.150551, 1.952329, 14.781369], [0.147588, 1.960609, 17.834168], [2.750285, 2.048863, 11.743117], [2.751075, 2.05019, 14.781369], [2.749203, 2.050185, 17.827691], [2.799274, 2.056924, 0.010451], [0.03604, 5.88226, 11.751846], [0.031508, 5.878118, 14.781369], [0.025849, 5.868624, 17.831437], [2.837373, 5.971104, 11.746536], [2.835592, 5.965744, 14.781369], [2.830005, 5.95243, 17.818587], [2.827034, 5.89801, -0.039798], [0.128715, 9.804565, 11.688514], [0.116024, 9.793672, 14.781369], [0.119069, 9.797148, 17.834401], [2.672763, 9.913365, 11.679817], [2.716549, 9.891533, 14.781369], [2.706268, 9.908426, 17.835715], [2.685996, 9.921691, 0.030118], [4.285497, 0.028094, 10.181118], [4.288569, 0.03847, 13.257639], [4.294542, 0.043813, 16.304951], [4.297828, 0.093666, 19.405572], [1.576864, 3.869611, 13.255354], [1.574974, 3.871741, 16.304951], [1.583399, 3.855761, 19.4033], [4.158008, 3.977966, 10.191887], [4.176067, 3.972047, 13.260153], [4.175499, 3.969602, 16.304951], [4.144279, 3.967935, 19.393681], [-1.309224, 7.895913, 13.25002], [-1.3084, 7.87426, 16.304951], [-1.322675, 7.883199, 19.346504], [1.298361, 8.019034, 10.193815], [1.293558, 7.980757, 13.252686], [1.292125, 7.972121, 16.304951], [1.296429, 7.979942, 19.3472], [-1.436257, 11.790418, 13.260071], [-1.427442, 11.800049, 16.304951], [-1.420539, 11.797926, 19.325527], [2.981389, 4.036368, 11.733547], [2.973762, 4.039016, 14.781369], [2.980112, 4.025932, 17.83646], [-0.100398, 7.810036, 11.724385], [-0.106662, 7.804845, 14.781369], [-0.104071, 7.802775, 17.833671], [-0.098976, 7.80678, -0.018631], [1.342802, 1.872815, 10.219308], [1.350148, 1.879239, 13.254071], [1.352288, 1.882915, 16.304951], [1.343816, 1.873937, 19.369796], [1.517486, 9.961882, 13.247496], [1.514812, 9.960947, 16.304951], [1.512296, 9.989205, 19.361674], [4.324333, 1.044585, 11.718826], [4.333182, 1.069778, 14.781369], [4.332535, 1.064548, 17.841027], [-1.482504, 10.748433, 11.751255], [-1.466082, 10.774084, 14.781369], [-1.465912, 10.767346, 17.81502], [-1.478559, 10.775852, -0.033281], [-0.012445, 4.851604, 10.235999], [-0.004024, 4.846298, 13.26526], [-0.007132, 4.852153, 16.304951], [-0.018702, 4.822324, 19.340907], [2.877872, 6.996717, 13.264022], [2.874232, 6.991709, 16.304951], [2.868505, 6.969051, 19.344912]]}}, "run_times": ["r²SCAN relaxation of a strained layer in the DFT code, 2 runs (20 atoms): 21 to 42 s each on 16 vCPUs (AMD EPYC, Intel Xeon).", "r²SCAN bands and permittivity of a strained layer in the DFT code, 2 runs (20 atoms): 103 to 116 s each on 16 vCPUs (Intel Xeon).", "r²SCAN, HSE06, dielectric-dependent hybrid and spin–orbit levels of a strained layer in the DFT code, 2 runs (20 atoms): 111 to 137 s each on 16 vCPUs (Intel Xeon).", "r²SCAN relaxation of the superlattice (140 atoms): 143 s on 16 vCPUs (AMD EPYC)."]}